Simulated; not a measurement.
{"formula": "Rb2NaAl6F21", "space_group": "C2", "property": "band gap", "method": {"name": "HSE06, without phonons or spin–orbit coupling, but for the values that name the coupling", "program": "dft"}, "values": {"band_gap_eV": 9.57, "gap_type": "direct", "valence_top_at": "Γ", "conduction_bottom_at": "Γ", "least_direct_gap_eV": 9.57, "band_gap_with_spin_orbit_eV": 9.57}, "structure": {"cell": {"a": 12.044, "b": 6.975, "c": 10.149, "beta": 113.2}, "sites": [["Rb", "4c", 0.1368, 0, 0.9067], ["Na", "2a", 0, 0.4787, 0], ["Al", "4c", 0.0635, 0.4651, 0.6909], ["Al", "4c", 0.1867, 0.2154, 0.31], ["Al", "4c", 0.1867, 0.716, 0.307], ["F", "2b", 0, 0.5127, 0.5], ["F", "4c", 0.0347, 0.6489, 0.2861], ["F", "4c", 0.0526, 0.2839, 0.3397], ["F", "4c", 0.1075, 0.2239, 0.1252], ["F", "4c", 0.1231, 0.4222, 0.8757], ["F", "4c", 0.1402, 0.717, 0.12], ["F", "4c", 0.1454, 0.9647, 0.3118], ["F", "4c", 0.1603, 0.2833, 0.6641], ["F", "4c", 0.1754, 0.6495, 0.712], ["F", "4c", 0.2308, 0.4656, 0.3133], ["F", "4c", 0.2305, 0.7045, 0.4989]], "relaxed_in": "r²SCAN", "starting_structure": "a measured one from the Crystallography Open Database"}, "ground_state": {"method": "r²SCAN", "program": "dft", "energy_above_hull_meV_per_atom": 1, "band_gap_eV": 8.22, "magnetic_order": "none"}, "notes_on_the_results": {"notes": ["Spin–orbit coupling doesn't change the gap in r²SCAN on this structure, and so is taken not to change HSE06's."], "on_the_method": {"known_error": "In our tests on 19 halides to which it gave over 6 eV, HSE06 was 2 eV narrower than the measured gap on average."}}, "run_times": {"this_property": ["HSE06 single point with band energies (30 atoms, 15 k-points, bands at 5 k-points): 38 s on 16 vCPUs (AMD EPYC).", "r²SCAN+SOC single point with band energies (30 atoms, 24 k-points, with a search for the band edges over many further k-points): 2.0 min on 16 vCPUs (AMD EPYC).", "Together these used 42 vCPU-minutes.", "Of these, the runs added for a study of the band edges with spin–orbit coupling (methods run: r²SCAN+SOC) used 32 vCPU-minutes.", "A calculation may also rest on runs that weren't added for it."]}}